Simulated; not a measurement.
{"formula": "In2Te3", "space_group": "Imm2", "property": "relaxed structure and ground state", "method": {"name": "BEEF-vdW", "program": "VASP 6.6.1", "in_general": "The crystal is relaxed with density functional theory in VASP, a plane-wave PAW code, using BEEF-vdW, a nonlocal van der Waals functional that was trained on molecules, solids and surfaces, with spin. DFT starts from a learned potential's guess (PET-MAD or PET-OMat) where that lies near the starting structure, and from the starting structure too where the guess goes far. A few collinear magnetic orders are tried wherever a moment survives, and the relaxation keeps the starting symmetry unless such an order lowers it. All this is at 0 K, for perfectly ordered crystals, without zero-point energy, spin–orbit coupling or a Hubbard U. VASP gives the energies, forces and stresses, and our own optimiser moves the atoms and the cell, with the stress corrected for the finite cutoff.", "caveats": ["Spin–orbit coupling, which is left out, may narrow or close this gap. In our tests on 257 tellurides, pooled over methods from PBE and r²SCAN to hybrids and G₀W₀, it took 0.2 eV off the gap in the median, and up to 0.6.", "The real crystal is zinc blende with a third of its In sites empty, at random or in a large superstructure. This is a small ordered model of it, in Imm2."]}, "structure": {"cell": {"a": 4.49, "b": 13.509, "c": 6.426}, "sites": [["In", "4d", 0, 0.1602, 0], ["Te", "2a", 0, 0, 0.2738], ["Te", "4d", 0, 0.3492, 0.2108]], "relaxed_in": "BEEF-vdW", "starting_structure": "a calculated one from the Materials Project", "before_relaxation": {"space_group": "Imm2", "cell": {"a": 4.474, "b": 13.414, "c": 6.449}, "sites": [["In", "4d", 0, 0.1613, 0], ["Te", "2a", 0, 0, 0.2669], ["Te", "4d", 0, 0.3476, 0.2166]]}}, "values": {"volume_Å3_per_atom": 38.98, "density_g_per_cm3": 5.22, "formation_energy_eV_per_atom": -0.313, "band_gap_eV": 0.08, "least_direct_gap_eV": 0.14, "magnetic_order": "none"}, "notes_on_the_results": {"notes": ["Relaxed In₂Te₃: space group Imm2, 5 atoms in the primitive cell, 38.98 Å³ per atom, 5.22 g/cm³", "Neighbours: In has 4 Te (1 at 2.79, 1 at 2.89 and 2 at 2.92 Å) [InTe₄ tetrahedron, angles 101 to 113°]. Te1 has 2 In at 2.79 Å (102° apart). Te2 has 3 In (1 at 2.89 and 2 at 2.92 Å).", "Formation energy: −0.313 eV per atom, from tetragonal In (space group I4/mmm) and trigonal Te (space group P3_121).", "Magnetism: no moments survive from a start with parallel spins.", "Band gap (BEEF-vdW): 0.08 eV, indirect, from the zone-boundary point k = (0, 1, 0) to Γ. The least direct gap is 0.14 eV, at Γ. Spin–orbit coupling, which is left out, may narrow or close this gap. In our tests on 257 tellurides, pooled over methods from PBE and r²SCAN to hybrids and G₀W₀, it took 0.2 eV off the gap in the median, and up to 0.6. Here k is in the reciprocal axes of the conventional cell."]}, "run_times": {"this_calculation": ["The learned potential PET-MAD, first guess at the structure, which DFT may not use (5 atoms): 16 s on 4 vCPUs (AMD EPYC).", "VASP, BEEF-vdW single point (5 atoms, 24 k-points, spin-polarised, light settings): 38 s on 16 vCPUs (AMD EPYC).", "The learned potential PET-OMat, finite-difference Hessian to precondition DFT's relaxation, 2 runs (5 atoms): 12 to 13 s each on 4 vCPUs (AMD EPYC).", "VASP, BEEF-vdW relaxation, 2 runs (5 atoms, 3 steps): 2.6 min (120 k-points) and 4.0 min (243 k-points) on 16 vCPUs (AMD EPYC).", "VASP, BEEF-vdW single point with band energies (5 atoms, 240 k-points, bands at 135 k-points): 2.3 min on 16 vCPUs (Intel Xeon).", "Together these used 2.6 vCPU-hours."]}}